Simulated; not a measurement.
{"formula": "CaO", "space_group": "Fm-3m", "property": "the electronic and static permittivities, Born charges and optical vibrations at Γ", "method": {"name": "the dielectric response, starting from the crystal as relaxed in PBE0", "program": "our DFT code", "run_in": "PBE0", "as_run": ["Our DFT code calculated the response to a field and the vibrations at Γ by perturbation theory in PBE0, for the relaxed crystal."], "by_quantity": ["birefringence: PBE0, of the electrons alone, at long wavelengths; in size", "refractive index: PBE0, of the electrons alone, at long wavelengths"], "in_general": "Perturbation theory gives the electronic permittivity and, except in most magnets, the Born charges. Where it can't take the ground state's functional, another stands in. Harmonic vibrations give the ions' part. Against measurements, r²SCAN's electronic permittivity was typically 5% off (HSE06's 2%), at worst 31% high or 66% low, and the top frequency 3%. Across 120 crystals, r²SCAN's static permittivity was typically 4% off below 20, and 21% above. Our DFT code gives the electrons' response and force constants. A repeat uses VASP. Our own scripts take slopes where runs give only forces or Berry phases, impose symmetry and sum rules, find the modes, and apply Gonze and Lee's formulas."}, "notes": ["Our DFT code calculated the response to a field and the vibrations at Γ by perturbation theory in PBE0, for the relaxed crystal."], "structure": {"cell": {"a": 4.798}, "sites": [["Ca", "4a", 0, 0, 0], ["O", "4b", 0.5, 0.5, 0.5]], "relaxed_in": "PBE0", "starting_structure": "a measured one from the Crystallography Open Database"}, "values": {"electronic_permittivity": 3.32, "static_permittivity": 13.9, "refractive_index": 1.823, "birefringence": 0, "lowest_optical_vibration_at_Γ_in_cm⁻¹": 279, "highest_vibration_at_Γ_without_the_longitudinal_shift_in_cm⁻¹": 279, "highest_vibration_at_Γ_with_the_longitudinal_shift_in_cm⁻¹": 571}, "notes_on_the_results": {"notes": ["Electronic permittivity ε∞, with the ions held: 3.32. Well below the gap and above the vibrations, the mean gives a refractive index of 1.823.", "Born charges in e, as means over directions: Ca +2.30, O −2.30.", "Static permittivity, with the ions free and the cell held: 13.9. The ions' part comes from the vibration at 279 cm⁻¹, whose kinetic energy is 71% O and 29% Ca.", "Optical vibrations at Γ, without the longitudinal shift, in cm⁻¹: 279* (×3). Those marked * are infrared-active. With the field that a long polar wave brings, the highest frequency in any direction is 571 cm⁻¹."]}, "run_times": {"this_calculation": ["Our DFT code, PBE0 DFPT Γ-point phonons with their ground state (2 atoms, 7×7×7 k-mesh): 12 s on 16 vCPUs (Intel Xeon).", "Our DFT code, PBE0 single point (2 atoms, 5×5×5 k-mesh): 2 s on 16 vCPUs (Intel Xeon).", "Our DFT code, PBE0 DFPT permittivity and Born charges with their ground state (2 atoms, 5×5×5 k-mesh): 10 s on 16 vCPUs (Intel Xeon).", "Together these used 6.4 vCPU-minutes."]}}